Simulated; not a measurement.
{"formula": "NH4Li2Be2F7", "space_group": "Pnma", "property": "effective masses", "method": {"name": "r²SCAN without spin–orbit coupling or phonons, as the bare bands' conductivity masses, averaged over each edge's carriers at 300 K", "program": "The DFT code and BoltzTraP2 26.3.1", "known_error": "We have no test on bands as narrow as its holes', whose masses depend strongly on the functional, and whose real carriers often hop as small polarons, while in our tests the electrons' masses of 12 semiconductors were 8% off HSE06's."}, "notes": ["A carrier's mass is the harmonic mean over directions.", "The distance to the next band is the least at one k-point, among the states within 0.1 eV of the edge.", "Coordinates of k are in the reciprocal axes of the conventional cell.", "The remaining notes are on the crystal's structure and ground state.", "The gap in r²SCAN is typically 20 to 30% too narrow, by our tests."], "values": {"electron_mass_mₑ": 0.65, "electron_masses_by_direction_mₑ": {"along b": 0.64, "along c": 0.65, "along a": 0.67}, "electron_density_of_states_mass_mₑ": 0.65, "effective_density_of_conduction_states_at_300_K_per_cm3": 1.3e+19, "conduction_bottom_at": "Γ", "distance_to_the_next_conduction_band_eV": 0.77, "hole_mass_mₑ": 32, "hole_masses_by_direction_mₑ": {"along c": 25, "along a": 37, "along b": 39}, "hole_density_of_states_mass_mₑ": 30, "effective_density_of_valence_states_at_300_K_per_cm3": 4.2e+21, "valence_top_at": "zone-boundary point k = (0, 0.5, 0.5)", "distance_to_the_next_valence_band_eV": 0.0}, "structure": {"cell": {"a": 10.065, "b": 11.957, "c": 4.85}, "sites": [["Li", "8d", 0.1561, -0.0004, 0.1857], ["Be", "8d", 0.093, 0.1328, 0.6829], ["N", "4c", 0.3522, 0.25, 0.2377], ["H", "4c", 0.2506, 0.25, 0.2533], ["H", "4c", 0.3939, 0.25, 0.4303], ["H", "8d", 0.1165, 0.6814, 0.6302], ["F", "4c", 0.1487, 0.25, 0.7839], ["F", "8d", 0.0544, 0.6247, 0.2395], ["F", "8d", 0.1092, 0.1263, 0.3692], ["F", "8d", 0.1754, 0.0382, 0.8194]], "relaxed_in": "r²SCAN", "starting_structure": "a measured one from the Crystallography Open Database"}, "ground_state": {"method": "r²SCAN", "program": "dft", "energy_above_hull_meV_per_atom": 0, "magnetic_order": "none"}, "notes_on_the_results": {"notes": ["The valence band comes within 0.02 eV of its top at Γ too.", "Two bands meet at the valence top, to within 5 meV."]}, "run_times": {"this_property": ["r²SCAN single point with band energies, 6 runs (64 atoms, 16 k-points): from 15 s (bands at 26 k-points) to 83 s (bands at 320 k-points) on 16 vCPUs, summing to 4.1 min.", "r²SCAN single point with band energies (64 atoms, 16 k-points, bands at 1 k-point): 20 s on 4 vCPUs (AMD EPYC).", "BoltzTraP2, band interpolation and Boltzmann transport (64 atoms, 26 bands, 264 irreducible k-points): 15 s on 4 vCPUs (AMD EPYC).", "Together these used 68 vCPU-minutes."]}}